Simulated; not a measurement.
{"formula": "Sc4HfCo5", "space_group": "P4/mmm", "property": "magnetocrystalline anisotropy and orbital moments", "method": {"name": "r²SCAN with spin–orbit coupling, in the projected form, by second variation, summed by tetrahedra", "program": "dft", "known_error": "On 20 ferromagnetic metals in our tests, given their measured structures and orders, it had the measured easy direction for 16 and the anisotropy constant within a factor of two for 10, but another order can reverse its sign. r²SCAN has no unique form for spins that can tilt. On 60 random magnets with small cells, in the DFT code but with smearing, older PAW data and coarser k-meshes, the spin–orbit part in its multicollinear form, which we trust less, differed from the projected form's by a median of 21%, and had the other sign for 6. In the projected form, second variation came within 10% of self-consistent runs for 56 of the 58 of those that had both."}, "notes": ["The anisotropy is for 0 K, and includes the dipolar energy. We haven't tested the orbital moments against measurements.", "An element's sites are numbered as they come in the structure.", "The remaining notes are on the crystal's structure and ground state.", "r²SCAN puts the magnetic metals Cr, Fe and Co too low in energy beside many of their compounds, so one that has been made can seem unstable, most of all where that element is among its competing phases.", "r²SCAN can give a metal moments that are too large, or that the real one lacks, and can choose the wrong order."], "caution": "Some of these results are doubtful; see the notes after them.", "structure": {"cell": {"a": 3.144, "c": 15.736}, "sites": [["Sc", "2g", 0, 0, 0.2019], ["Sc", "2g", 0, 0, 0.4005], ["Hf", "1a", 0, 0, 0], ["Co", "1d", 0.5, 0.5, 0.5], ["Co", "2h", 0.5, 0.5, 0.096], ["Co", "2h", 0.5, 0.5, 0.2993]], "relaxed_in": "r²SCAN", "starting_structure": "a calculated one from the Open Quantum Materials Database"}, "values": {"anisotropy_constant_MJ_per_m3": -0.038, "anisotropy_energy_meV_per_magnetic_atom": -0.0073, "easy_plane_at_right_angles_to": "c", "direction_is_clear_of_the_k_point_error": false, "spin_magnetisation_T": 0.13, "orbital_moments_μB": {"spins along c": {"Sc1": -0.005, "Sc2": -0.01, "Hf": -0.032, "Co1": 0.04, "Co2": 0.047, "Co3": 0.04}, "spins along a": {"Sc1": -0.011, "Sc2": -0.01, "Hf": -0.022, "Co1": 0.039, "Co2": 0.046, "Co3": 0.04}}}, "ground_state": {"method": "r²SCAN", "program": "dft", "energy_above_hull_meV_per_atom": 5, "magnetic_order": "ferromagnetic"}, "notes_on_the_results": {"notes": ["Spin–orbit coupling is added to the collinear state by second variation. In r²SCAN the spin moments within atomic spheres are Sc1 −0.35, Sc2 −0.40, Hf −0.27, Co1 1.15, Co2 1.18, Co3 1.17 μB. The magnetic atoms are taken to be those of Co1, Co2 and Co3.", "The spins come out lying in the plane at right angles to c. Along c they cost 0.0073 meV per magnetic atom more, so K = −0.0375 MJ/m³, to within about 0.0317 from the k-points and how they are summed. K is too near its error, so which direction is easier isn't settled.", "In meV per magnetic atom, the energy along a less that along c is made of −0.0007 from spin–orbit coupling in second variation with smearing, −0.0065 from removing the smearing and −0.0001 from the dipolar fields between the atoms (without a sample's shape). Half the change in each element's spin–orbit energy is Sc −0.0012, Hf +0.0034, Co +0.0109. That splits what two elements cause together equally between them, and would add up to the first part if second order were exact. Here the shares add up to +0.0130, which is far from it, so they are at best a rough guide to which element causes the anisotropy.", "Orbital moments are means over a site's atoms, projected on orthogonalised (Löwdin) atomic orbitals, in second variation, and positive where parallel to the atom's spin.", "The anisotropy field 2|K|/M would be 0.73 T, but no field, magnetic hardness or energy product is given as a value, since K's sign isn't settled.", "The elements' parts add up to far more than the first part, as second order isn't enough, so second variation may be far off a self-consistent result.", "The dipolar part is summed over the spin density of the run without spin–orbit coupling. It leaves out each atom's field on itself, taking an atom to be all the points that lie nearest to it.", "In its projected form, r²SCAN sees the spin density only along the direction that is being tested, so a tilt of the spins away from that direction has no exchange field.", "By the DFT code's own check, second variation's spin–orbit part may be off even in sign, through terms of higher order in the coupling or too coarse a k-mesh.", "The finest k-mesh has 7,776 points. The directions' energies are summed on it by tetrahedra, which have no smearing but converge more slowly with the k-mesh. The density, the spin and orbital moments and the elements' shares have a Gaussian smearing of 0.1 eV. The PAW data and the cutoff, of 561 eV, are the defaults of the DFT code."]}, "run_times": {"this_property": ["r²SCAN single point (10 atoms, 288 k-points, spin-polarised): 32 s on 4 vCPUs (Intel Xeon).", "NumPy and SciPy, dipolar sum over the spin density: 6 s on 4 vCPUs (Intel Xeon).", "r²SCAN single point with force-theorem magnetic anisotropy, continued from the converged state, 2 runs (10 atoms, 288 k-points, spin-polarised): 3.6 min (2,304-point k-mesh for the non-self-consistent bands) and 7.9 min (7,776-point k-mesh for the non-self-consistent bands) on 4 vCPUs (Intel Xeon).", "Together these used 49 vCPU-minutes."]}}